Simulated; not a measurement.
{"material": "amorphous Sc₀.₉Ti₀.₁O₁.₅₅ on GaN", "family": "amorphous insulators on GaN and silicon carbide", "design": {"channel": "GaN", "host": "Sc", "guest": "Ti", "share": 0.1, "nitrogen": 0}, "what": "one periodic stack of amorphous Sc₀.₉Ti₀.₁O₁.₅₅ and GaN(0001), with two interfaces", "formula": "Ga120Sc40Ti4H18N120O77", "method": "Quenched from the melt with the learned potential PET-MAD, and partly relaxed in r²SCAN with the channel's inner planes held. The barriers use this stack's line-up, HSE06 edges for the channel, and dielectric-dependent PBE0 edges for the vibrating glass. The channel is two mirrored halves, whose backs are capped with hydrogen and face each other across a gap.", "check_against_measurements": {"summary": "Barriers for holes were compared with 18 photoemission values from three groups, mostly of simple oxides on GaN. A change of insulator within one group's values was 0.63 eV off, against 1.03 eV for predicting no change, but among the metal oxides alone it was hardly better than predicting no change. Barriers for electrons failed the same check (1.6 eV off, no better than no change), and oxynitrides, the interface's own dipole and the other properties are unchecked.", "properties": {"barrier for holes": {"bar": "missed, with an error in a change of 0.63 eV, where 0.5 was allowed and predicting no change gives 1.03", "least_change_taken_as_resolved": "0.65 eV"}}, "failed": {"barrier for electrons": "an error in a change of 1.63 eV, against a bar of 0.50 and 1.60 for predicting no change"}}, "known_limit": "Against 12 measured cases on GaN and SiC, ten of this method's conduction edges were within about 0.8 eV, as often high as low. MgO's was about 3 eV too low, and that of an oxide of Al and Ti 1.5 eV too high. So a change in the barrier for electrons between insulators was no better than predicting none.", "caveats": ["By our own rule, a cell is partly crystallised if its cations' strongest Bragg peak is over half a perfect crystal's. Glassy ones have 0.15 to 0.4 of it, and some lie between.", "The hybrid's gaps of these glasses can miss those of real films by about 2 eV either way. Silica's is 9.9 eV against a measured 8.9 (Afanas'ev and Stesmans, 2000), and MgO's barriers on GaN are 2.3 eV for holes and 0.1 for electrons, against a measured 1.2 and 2.8 (Supardan and colleagues, 2019)."], "quench_ps": 13.8, "partly_crystallised": false, "strongest_bragg_peak_of_the_cations": 0.476, "barriers_ev": {"electrons": 1.571, "holes": 1.148}, "r2scan_gap_at_one_k_point_ev": 2.337, "largest_force_left_ev_angstrom": 0.07, "structure_from_learned_potential": {"lattice_angstrom": [[9.567, 5.524, 0.0], [-9.567, 5.524, 0.0], [0.0, 0.0, 45.083]], "sites_fractional": [["Ga", 0.0006, 0.4985, 0.6216], ["Ga", 0.1702, 0.8331, 0.6213], ["Ga", 0.0016, 0.9991, 0.6219], ["Ga", 0.1689, 0.3314, 0.6218], ["Ga", 0.3344, 0.6626, 0.621], ["Ga", 0.3359, 0.1639, 0.6241], ["Ga", 0.5014, 0.4977, 0.6219], ["Ga", 0.6686, 0.8318, 0.6226], ["Ga", 0.5003, 0.0001, 0.6246], ["Ga", 0.6675, 0.3308, 0.623], ["Ga", 0.8343, 0.6646, 0.6221], ["Ga", 0.8319, 0.1641, 0.6209], ["N", 0.1671, 0.6647, 0.6074], ["N", 0.3362, 0.9999, 0.6084], ["N", 0.1697, 0.1646, 0.6084], ["N", 0.3352, 0.4962, 0.6072], ["N", 0.5016, 0.8341, 0.6093], ["N", 0.501, 0.3305, 0.6086], ["N", 0.6676, 0.6646, 0.608], ["N", 0.8349, 0.9989, 0.6078], ["N", 0.6655, 0.1643, 0.6082], ["N", 0.8333, 0.4975, 0.6081], ["N", 0.0012, 0.8318, 0.6081], ["N", 0.0009, 0.3313, 0.6081], ["Ga", 0.1666, 0.6664, 0.5644], ["Ga", 0.3344, 0.0006, 0.5651], ["Ga", 0.1676, 0.1664, 0.565], ["Ga", 0.3337, 0.4993, 0.5644], ["Ga", 0.5005, 0.8343, 0.5654], ["Ga", 0.5, 0.3327, 0.5652], ["Ga", 0.6667, 0.6664, 0.5648], ["Ga", 0.8336, 0.9997, 0.5646], ["Ga", 0.6659, 0.1662, 0.565], ["Ga", 0.833, 0.4995, 0.5648], ["Ga", 0.0001, 0.8331, 0.5648], ["Ga", 0.0003, 0.3332, 0.5647], ["N", 0.0, 0.5, 0.5505], ["N", 0.1667, 0.8333, 0.5505], ["N", 0.0, 0.0, 0.5505], ["N", 0.1667, 0.3333, 0.5505], ["N", 0.3333, 0.6667, 0.5505], ["N", 0.3333, 0.1667, 0.5505], ["N", 0.5, 0.5, 0.5505], ["N", 0.6667, 0.8333, 0.5505], ["N", 0.5, 0.0, 0.5505], ["N", 0.6667, 0.3333, 0.5505], ["N", 0.8333, 0.6667, 0.5505], ["N", 0.8333, 0.1667, 0.5505], ["Ga", 0.0, 0.5, 0.5071], ["Ga", 0.1667, 0.8333, 0.5071], ["Ga", 0.0, 0.0, 0.5071], ["Ga", 0.1667, 0.3333, 0.5071], ["Ga", 0.3333, 0.6667, 0.5071], ["Ga", 0.3333, 0.1667, 0.5071], ["Ga", 0.5, 0.5, 0.5071], ["Ga", 0.6667, 0.8333, 0.5071], ["Ga", 0.5, 0.0, 0.5071], ["Ga", 0.6667, 0.3333, 0.5071], ["Ga", 0.8333, 0.6667, 0.5071], ["Ga", 0.8333, 0.1667, 0.5071], ["N", 0.1667, 0.6667, 0.4929], ["N", 0.3333, 1.0, 0.4929], ["N", 0.1667, 0.1667, 0.4929], ["N", 0.3333, 0.5, 0.4929], ["N", 0.5, 0.8333, 0.4929], ["N", 0.5, 0.3333, 0.4929], ["N", 0.6667, 0.6667, 0.4929], ["N", 0.8333, 1.0, 0.4929], ["N", 0.6667, 0.1667, 0.4929], ["N", 0.8333, 0.5, 0.4929], ["N", 0.0, 0.8333, 0.4929], ["N", 1.0, 0.3333, 0.4929], ["Ga", 0.1667, 0.6667, 0.4495], ["Ga", 0.3333, 1.0, 0.4495], ["Ga", 0.1667, 0.1667, 0.4495], ["Ga", 0.3333, 0.5, 0.4495], ["Ga", 0.5, 0.8333, 0.4495], ["Ga", 0.5, 0.3333, 0.4495], ["Ga", 0.6667, 0.6667, 0.4495], ["Ga", 0.8333, 1.0, 0.4495], ["Ga", 0.6667, 0.1667, 0.4495], ["Ga", 0.8333, 0.5, 0.4495], ["Ga", 0.0, 0.8333, 0.4495], ["Ga", 1.0, 0.3333, 0.4495], ["N", 0.0, 0.5, 0.4353], ["N", 0.1667, 0.8333, 0.4353], ["N", 0.0, 0.0, 0.4353], ["N", 0.1667, 0.3333, 0.4353], ["N", 0.3333, 0.6667, 0.4353], ["N", 0.3333, 0.1667, 0.4353], ["N", 0.5, 0.5, 0.4353], ["N", 0.6667, 0.8333, 0.4353], ["N", 0.5, 0.0, 0.4353], ["N", 0.6667, 0.3333, 0.4353], ["N", 0.8333, 0.6667, 0.4353], ["N", 0.8333, 0.1667, 0.4353], ["Ga", 0.0, 0.5, 0.3919], ["Ga", 0.1667, 0.8333, 0.3919], ["Ga", 0.0, 0.0, 0.3919], ["Ga", 0.1667, 0.3333, 0.3919], ["Ga", 0.3333, 0.6667, 0.3919], ["Ga", 0.3333, 0.1667, 0.3919], ["Ga", 0.5, 0.5, 0.3919], ["Ga", 0.6667, 0.8333, 0.3919], ["Ga", 0.5, 0.0, 0.3919], ["Ga", 0.6667, 0.3333, 0.3919], ["Ga", 0.8333, 0.6667, 0.3919], ["Ga", 0.8333, 0.1667, 0.3919], ["N", 0.1667, 0.6667, 0.3777], ["N", 0.3333, 1.0, 0.3777], ["N", 0.1667, 0.1667, 0.3777], ["N", 0.3333, 0.5, 0.3777], ["N", 0.5, 0.8333, 0.3777], ["N", 0.5, 0.3333, 0.3777], ["N", 0.6667, 0.6667, 0.3777], ["N", 0.8333, 1.0, 0.3777], ["N", 0.6667, 0.1667, 0.3777], ["N", 0.8333, 0.5, 0.3777], ["N", 0.0, 0.8333, 0.3777], ["N", 1.0, 0.3333, 0.3777], ["H", 0.3333, 1.0, 0.3551], ["H", 0.1667, 0.1667, 0.3551], ["H", 0.3333, 0.5, 0.3551], ["H", 0.5, 0.8333, 0.3551], ["H", 0.6667, 0.6667, 0.3551], ["H", 0.6667, 0.1667, 0.3551], ["H", 0.8333, 0.5, 0.3551], ["H", 0.0, 0.8333, 0.3551], ["H", 1.0, 0.3333, 0.3551], ["Ga", 0.0047, 0.5052, 0.0009], ["Ga", 0.1697, 0.8361, 0.9994], ["Ga", 0.0043, 0.0037, 0.0004], ["Ga", 0.17, 0.3379, 0.9999], ["Ga", 0.3377, 0.6694, 0.9994], ["Ga", 0.3357, 0.1694, 0.0014], ["Ga", 0.5027, 0.5048, 0.9984], ["Ga", 0.6691, 0.8357, 0.0002], ["Ga", 0.504, 0.0043, 0.001], ["Ga", 0.6718, 0.3391, 0.0018], ["Ga", 0.8367, 0.6718, 0.9994], ["Ga", 0.838, 0.1716, 0.0008], ["N", 0.1717, 0.6707, 0.0139], ["N", 0.3355, 0.0011, 0.0146], ["N", 0.169, 0.1707, 0.0143], ["N", 0.3372, 0.5026, 0.014], ["N", 0.5027, 0.8359, 0.014], ["N", 0.5033, 0.3387, 0.0139], ["N", 0.6698, 0.6698, 0.0139], ["N", 0.8363, 0.003, 0.0139], ["N", 0.6716, 0.1719, 0.0151], ["N", 0.8385, 0.5068, 0.0143], ["N", 0.0025, 0.8363, 0.0141], ["N", 0.0031, 0.338, 0.0146], ["Ga", 0.1678, 0.6675, 0.0574], ["Ga", 0.3334, 0.9997, 0.0577], ["Ga", 0.1668, 0.1673, 0.0576], ["Ga", 0.3341, 0.5003, 0.0572], ["Ga", 0.5002, 0.8333, 0.0575], ["Ga", 0.5003, 0.3346, 0.0575], ["Ga", 0.667, 0.6667, 0.0573], ["Ga", 0.8337, 0.0002, 0.0575], ["Ga", 0.6674, 0.1672, 0.0581], ["Ga", 0.8344, 0.5014, 0.0577], ["Ga", 0.0002, 0.8335, 0.0574], ["Ga", 0.0005, 0.3339, 0.0578], ["N", 0.0, 0.5, 0.0718], ["N", 0.1667, 0.8333, 0.0718], ["N", 0.0, 0.0, 0.0718], ["N", 0.1667, 0.3333, 0.0718], ["N", 0.3333, 0.6667, 0.0718], ["N", 0.3333, 0.1667, 0.0718], ["N", 0.5, 0.5, 0.0718], ["N", 0.6667, 0.8333, 0.0718], ["N", 0.5, 0.0, 0.0718], ["N", 0.6667, 0.3333, 0.0718], ["N", 0.8333, 0.6667, 0.0718], ["N", 0.8333, 0.1667, 0.0718], ["Ga", 0.0, 0.5, 0.1152], ["Ga", 0.1667, 0.8333, 0.1152], ["Ga", 0.0, 0.0, 0.1152], ["Ga", 0.1667, 0.3333, 0.1152], ["Ga", 0.3333, 0.6667, 0.1152], ["Ga", 0.3333, 0.1667, 0.1152], ["Ga", 0.5, 0.5, 0.1152], ["Ga", 0.6667, 0.8333, 0.1152], ["Ga", 0.5, 0.0, 0.1152], ["Ga", 0.6667, 0.3333, 0.1152], ["Ga", 0.8333, 0.6667, 0.1152], ["Ga", 0.8333, 0.1667, 0.1152], ["N", 0.1667, 0.6667, 0.1294], ["N", 0.3333, 1.0, 0.1294], ["N", 0.1667, 0.1667, 0.1294], ["N", 0.3333, 0.5, 0.1294], ["N", 0.5, 0.8333, 0.1294], ["N", 0.5, 0.3333, 0.1294], ["N", 0.6667, 0.6667, 0.1294], ["N", 0.8333, 1.0, 0.1294], ["N", 0.6667, 0.1667, 0.1294], ["N", 0.8333, 0.5, 0.1294], ["N", 0.0, 0.8333, 0.1294], ["N", 1.0, 0.3333, 0.1294], ["Ga", 0.1667, 0.6667, 0.1728], ["Ga", 0.3333, 1.0, 0.1728], ["Ga", 0.1667, 0.1667, 0.1728], ["Ga", 0.3333, 0.5, 0.1728], ["Ga", 0.5, 0.8333, 0.1728], ["Ga", 0.5, 0.3333, 0.1728], ["Ga", 0.6667, 0.6667, 0.1728], ["Ga", 0.8333, 1.0, 0.1728], ["Ga", 0.6667, 0.1667, 0.1728], ["Ga", 0.8333, 0.5, 0.1728], ["Ga", 0.0, 0.8333, 0.1728], ["Ga", 1.0, 0.3333, 0.1728], ["N", 0.0, 0.5, 0.187], ["N", 0.1667, 0.8333, 0.187], ["N", 0.0, 0.0, 0.187], ["N", 0.1667, 0.3333, 0.187], ["N", 0.3333, 0.6667, 0.187], ["N", 0.3333, 0.1667, 0.187], ["N", 0.5, 0.5, 0.187], ["N", 0.6667, 0.8333, 0.187], ["N", 0.5, 0.0, 0.187], ["N", 0.6667, 0.3333, 0.187], ["N", 0.8333, 0.6667, 0.187], ["N", 0.8333, 0.1667, 0.187], ["Ga", 0.0, 0.5, 0.2304], ["Ga", 0.1667, 0.8333, 0.2304], ["Ga", 0.0, 0.0, 0.2304], ["Ga", 0.1667, 0.3333, 0.2304], ["Ga", 0.3333, 0.6667, 0.2304], ["Ga", 0.3333, 0.1667, 0.2304], ["Ga", 0.5, 0.5, 0.2304], ["Ga", 0.6667, 0.8333, 0.2304], ["Ga", 0.5, 0.0, 0.2304], ["Ga", 0.6667, 0.3333, 0.2304], ["Ga", 0.8333, 0.6667, 0.2304], ["Ga", 0.8333, 0.1667, 0.2304], ["N", 0.1667, 0.6667, 0.2446], ["N", 0.3333, 1.0, 0.2446], ["N", 0.1667, 0.1667, 0.2446], ["N", 0.3333, 0.5, 0.2446], ["N", 0.5, 0.8333, 0.2446], ["N", 0.5, 0.3333, 0.2446], ["N", 0.6667, 0.6667, 0.2446], ["N", 0.8333, 1.0, 0.2446], ["N", 0.6667, 0.1667, 0.2446], ["N", 0.8333, 0.5, 0.2446], ["N", 0.0, 0.8333, 0.2446], ["N", 1.0, 0.3333, 0.2446], ["H", 0.3333, 1.0, 0.2673], ["H", 0.1667, 0.1667, 0.2673], ["H", 0.3333, 0.5, 0.2673], ["H", 0.5, 0.8333, 0.2673], ["H", 0.6667, 0.6667, 0.2673], ["H", 0.6667, 0.1667, 0.2673], ["H", 0.8333, 0.5, 0.2673], ["H", 0.0, 0.8333, 0.2673], ["H", 1.0, 0.3333, 0.2673], ["O", 0.9976, 0.1653, 0.7091], ["Sc", 0.505, 0.3331, 0.6909], ["O", 0.5356, 0.8527, 0.9065], ["O", 0.1382, 0.647, 0.9064], ["O", 0.119, 0.0725, 0.8187], ["O", 0.5431, 0.2865, 0.8527], ["O", 0.3027, 0.3405, 0.8567], ["O", 0.1768, 0.83, 0.6624], ["O", 0.0301, 0.6771, 0.7103], ["O", 0.6714, 0.3288, 0.6644], ["O", 0.3302, 0.9728, 0.7456], ["O", 0.6749, 0.6949, 0.9075], ["O", 0.0303, 0.2364, 0.8506], ["Sc", 0.5097, 0.1816, 0.9391], ["Ti", 0.3484, 0.9934, 0.7006], ["Sc", 0.1483, 0.6781, 0.8629], ["O", 0.9091, 0.6444, 0.7626], ["O", 0.509, 0.0272, 0.6659], ["Sc", 0.6215, 0.6558, 0.8041], ["O", 0.1453, 0.3536, 0.7918], ["O", 0.1548, 0.3423, 0.9593], ["Sc", 0.1775, 0.5152, 0.9341], ["O", 0.0212, 0.3265, 0.9065], ["O", 0.5338, 0.0315, 0.9608], ["Sc", 0.5633, 0.3533, 0.8108], ["Sc", 0.9512, 0.7121, 0.8107], ["Sc", 0.6636, 0.665, 0.6892], ["Ti", 0.846, 0.4687, 0.7767], ["O", 0.692, 0.8311, 0.6627], ["O", 0.8297, 0.4957, 0.9107], ["O", 0.8482, 0.8153, 0.8012], ["Sc", 0.3683, 0.2256, 0.8809], ["Sc", 0.272, 0.0038, 0.8159], ["O", 0.1561, 0.504, 0.8494], ["Sc", 0.9985, 0.3241, 0.6873], ["O", 0.5182, 0.162, 0.7132], ["O", 0.1776, 0.9895, 0.7075], ["Sc", 0.8348, 0.9938, 0.688], ["O", 0.8963, 0.0182, 0.7639], ["Sc", 0.0117, 0.829, 0.6861], ["O", 0.8392, 0.0184, 0.9116], ["Sc", 0.6668, 0.5153, 0.9322], ["O", 0.8463, 0.1793, 0.9591], ["Sc", 0.4916, 0.6666, 0.9304], ["O", 0.6518, 0.0182, 0.8602], ["O", 0.843, 0.8289, 0.7107], ["Sc", 0.0604, 0.9599, 0.8686], ["Sc", 0.3389, 0.498, 0.6886], ["O", 0.1525, 0.8327, 0.9587], ["Sc", 0.1685, 0.7799, 0.7511], ["O", 0.1427, 0.834, 0.7914], ["Sc", 0.265, 0.2892, 0.8112], ["Ti", 0.6684, 0.1541, 0.6894], ["O", 0.6235, 0.7423, 0.7645], ["Sc", 0.983, 0.3501, 0.8205], ["O", 0.0065, 0.5117, 0.9587], ["O", 0.6664, 0.3103, 0.7766], ["O", 0.0373, 0.776, 0.8511], ["O", 0.6734, 0.8425, 0.9584], ["Sc", 0.9268, 0.0221, 0.8115], ["O", 0.0106, 0.8514, 0.9101], ["O", 0.3741, 0.193, 0.7931], ["O", 0.8412, 0.6619, 0.6635], ["Sc", 0.8358, 0.4973, 0.6908], ["Sc", 0.6729, 0.0076, 0.9365], ["O", 0.4687, 0.0324, 0.8091], ["Sc", 0.1734, 0.1651, 0.6906], ["O", 0.5044, 0.4977, 0.6635], ["O", 0.0111, 0.0083, 0.9586], ["O", 0.496, 0.6625, 0.711], ["O", 0.8218, 0.157, 0.6626], ["O", 0.3402, 0.8251, 0.7077], ["Sc", 0.8558, 0.1632, 0.8748], ["O", 0.3128, 0.5145, 0.904], ["O", 0.603, 0.9968, 0.7662], ["Sc", 0.1797, 0.6647, 0.6842], ["O", 0.3393, 0.1566, 0.9609], ["Sc", 0.8257, 0.8184, 0.7559], ["O", 0.8205, 0.1363, 0.8055], ["O", 0.3719, 0.0478, 0.9098], ["O", 0.7358, 0.5447, 0.8094], ["O", 0.3415, 0.6561, 0.9584], ["Sc", 0.0094, 0.6797, 0.9312], ["Sc", 0.706, 0.3452, 0.8788], ["Sc", 0.8423, 0.8465, 0.933], ["O", 0.841, 0.3196, 0.8554], ["O", 0.9988, 0.4946, 0.6631], ["O", 0.6922, 0.19, 0.9096], ["Sc", 0.1906, 0.0056, 0.9345], ["O", 0.9401, 0.3725, 0.7633], ["Sc", 0.8117, 0.1336, 0.7563], ["O", 0.8742, 0.9536, 0.8566], ["Sc", 0.0339, 0.1788, 0.9335], ["O", 0.6, 0.7898, 0.8307], ["O", 0.5238, 0.5303, 0.9575], ["Sc", 0.1528, 0.4679, 0.7566], ["Sc", 0.459, 0.9606, 0.8816], ["O", 0.1653, 0.3232, 0.6631], ["O", 0.0057, 0.9978, 0.6634], ["O", 0.5393, 0.3402, 0.9094], ["Sc", 0.6756, 0.846, 0.8718], ["O", 0.1626, 0.4831, 0.7113], ["O", 0.8224, 0.3149, 0.7079], ["Sc", 0.4845, 0.7917, 0.7398], ["O", 0.4611, 0.4608, 0.8057], ["O", 0.2782, 0.6754, 0.7594], ["Sc", 0.4955, 0.1134, 0.7668], ["O", 0.6735, 0.5016, 0.7091], ["Ti", 0.1834, 0.391, 0.8736], ["Sc", 0.6099, 0.9778, 0.8141], ["O", 0.6947, 0.0302, 0.7129], ["O", 0.3367, 0.3305, 0.7096], ["O", 0.8374, 0.6781, 0.9572], ["O", 0.2681, 0.0473, 0.859], ["O", 0.6849, 0.3524, 0.9603], ["O", 0.3421, 0.1657, 0.6655], ["O", 0.1633, 0.1418, 0.9049], ["Sc", 0.8454, 0.3455, 0.9372], ["O", 0.3339, 0.8244, 0.8553], ["O", 0.9628, 0.523, 0.8096], ["O", 0.3133, 0.6302, 0.6606]]}, "structure_after_r2scan": {"lattice_angstrom": [[9.567, 5.524, 0.0], [-9.567, 5.524, 0.0], [0.0, 0.0, 45.083]], "sites_fractional": [["Ga", 0.999, 0.4978, 0.6218], ["Ga", 0.169, 0.8323, 0.6215], ["Ga", 0.9998, 0.9983, 0.622], ["Ga", 0.1673, 0.3306, 0.6219], ["Ga", 0.3325, 0.6616, 0.6212], ["Ga", 0.3341, 0.1633, 0.6239], ["Ga", 0.4995, 0.4969, 0.6219], ["Ga", 0.6671, 0.8309, 0.6226], ["Ga", 0.499, 0.9994, 0.6244], ["Ga", 0.6659, 0.3299, 0.6231], ["Ga", 0.8325, 0.6634, 0.6222], ["Ga", 0.8301, 0.1629, 0.6211], ["N", 0.1656, 0.6641, 0.6076], ["N", 0.3347, 0.999, 0.6084], ["N", 0.1681, 0.1638, 0.6084], ["N", 0.3337, 0.4955, 0.6073], ["N", 0.4999, 0.833, 0.6093], ["N", 0.4997, 0.33, 0.6087], ["N", 0.6662, 0.6638, 0.608], ["N", 0.8335, 0.9982, 0.6078], ["N", 0.6644, 0.1639, 0.6082], ["N", 0.8318, 0.4966, 0.6082], ["N", 1.0, 0.8311, 0.6084], ["N", 0.9992, 0.3305, 0.6083], ["Ga", 0.1664, 0.6664, 0.5646], ["Ga", 0.3341, 0.0005, 0.5652], ["Ga", 0.1674, 0.1663, 0.5651], ["Ga", 0.3335, 0.4992, 0.5645], ["Ga", 0.5003, 0.8341, 0.5654], ["Ga", 0.4999, 0.3327, 0.5653], ["Ga", 0.6666, 0.6663, 0.5649], ["Ga", 0.8335, 0.9997, 0.5647], ["Ga", 0.6658, 0.1663, 0.565], ["Ga", 0.8328, 0.4994, 0.5649], ["Ga", 1.0, 0.833, 0.5649], ["Ga", 0.0001, 0.3331, 0.5648], ["N", 0.0, 0.5, 0.5505], ["N", 0.1667, 0.8333, 0.5505], ["N", 0.0, 0.0, 0.5505], ["N", 0.1667, 0.3333, 0.5505], ["N", 0.3333, 0.6667, 0.5505], ["N", 0.3333, 0.1667, 0.5505], ["N", 0.5, 0.5, 0.5505], ["N", 0.6667, 0.8333, 0.5505], ["N", 0.5, 0.0, 0.5505], ["N", 0.6667, 0.3333, 0.5505], ["N", 0.8333, 0.6667, 0.5505], ["N", 0.8333, 0.1667, 0.5505], ["Ga", 0.0, 0.5, 0.5071], ["Ga", 0.1667, 0.8333, 0.5071], ["Ga", 0.0, 0.0, 0.5071], ["Ga", 0.1667, 0.3333, 0.5071], ["Ga", 0.3333, 0.6667, 0.5071], ["Ga", 0.3333, 0.1667, 0.5071], ["Ga", 0.5, 0.5, 0.5071], ["Ga", 0.6667, 0.8333, 0.5071], ["Ga", 0.5, 0.0, 0.5071], ["Ga", 0.6667, 0.3333, 0.5071], ["Ga", 0.8333, 0.6667, 0.5071], ["Ga", 0.8333, 0.1667, 0.5071], ["N", 0.1667, 0.6667, 0.4929], ["N", 0.3333, 1.0, 0.4929], ["N", 0.1667, 0.1667, 0.4929], ["N", 0.3333, 0.5, 0.4929], ["N", 0.5, 0.8333, 0.4929], ["N", 0.5, 0.3333, 0.4929], ["N", 0.6667, 0.6667, 0.4929], ["N", 0.8333, 1.0, 0.4929], ["N", 0.6667, 0.1667, 0.4929], ["N", 0.8333, 0.5, 0.4929], ["N", 0.0, 0.8333, 0.4929], ["N", 1.0, 0.3333, 0.4929], ["Ga", 0.1667, 0.6667, 0.4495], ["Ga", 0.3333, 1.0, 0.4495], ["Ga", 0.1667, 0.1667, 0.4495], ["Ga", 0.3333, 0.5, 0.4495], ["Ga", 0.5, 0.8333, 0.4495], ["Ga", 0.5, 0.3333, 0.4495], ["Ga", 0.6667, 0.6667, 0.4495], ["Ga", 0.8333, 1.0, 0.4495], ["Ga", 0.6667, 0.1667, 0.4495], ["Ga", 0.8333, 0.5, 0.4495], ["Ga", 0.0, 0.8333, 0.4495], ["Ga", 1.0, 0.3333, 0.4495], ["N", 0.0, 0.5, 0.4353], ["N", 0.1667, 0.8333, 0.4353], ["N", 0.0, 0.0, 0.4353], ["N", 0.1667, 0.3333, 0.4353], ["N", 0.3333, 0.6667, 0.4353], ["N", 0.3333, 0.1667, 0.4353], ["N", 0.5, 0.5, 0.4353], ["N", 0.6667, 0.8333, 0.4353], ["N", 0.5, 0.0, 0.4353], ["N", 0.6667, 0.3333, 0.4353], ["N", 0.8333, 0.6667, 0.4353], ["N", 0.8333, 0.1667, 0.4353], ["Ga", 0.0, 0.5, 0.3919], ["Ga", 0.1667, 0.8333, 0.3919], ["Ga", 0.0, 0.0, 0.3919], ["Ga", 0.1667, 0.3333, 0.3919], ["Ga", 0.3333, 0.6667, 0.3919], ["Ga", 0.3333, 0.1667, 0.3919], ["Ga", 0.5, 0.5, 0.3919], ["Ga", 0.6667, 0.8333, 0.3919], ["Ga", 0.5, 0.0, 0.3919], ["Ga", 0.6667, 0.3333, 0.3919], ["Ga", 0.8333, 0.6667, 0.3919], ["Ga", 0.8333, 0.1667, 0.3919], ["N", 0.1667, 0.6667, 0.3777], ["N", 0.3333, 1.0, 0.3777], ["N", 0.1667, 0.1667, 0.3777], ["N", 0.3333, 0.5, 0.3777], ["N", 0.5, 0.8333, 0.3777], ["N", 0.5, 0.3333, 0.3777], ["N", 0.6667, 0.6667, 0.3777], ["N", 0.8333, 1.0, 0.3777], ["N", 0.6667, 0.1667, 0.3777], ["N", 0.8333, 0.5, 0.3777], ["N", 0.0, 0.8333, 0.3777], ["N", 1.0, 0.3333, 0.3777], ["H", 0.3333, 1.0, 0.3551], ["H", 0.1667, 0.1667, 0.3551], ["H", 0.3333, 0.5, 0.3551], ["H", 0.5, 0.8333, 0.3551], ["H", 0.6667, 0.6667, 0.3551], ["H", 0.6667, 0.1667, 0.3551], ["H", 0.8333, 0.5, 0.3551], ["H", 0.0, 0.8333, 0.3551], ["H", 1.0, 0.3333, 0.3551], ["Ga", 0.001, 0.5036, 0.0005], ["Ga", 0.1662, 0.8347, 0.9991], ["Ga", 0.0007, 0.0024, 0.0002], ["Ga", 0.1665, 0.3368, 0.9995], ["Ga", 0.3341, 0.6678, 0.9991], ["Ga", 0.3323, 0.1679, 0.0012], ["Ga", 0.4996, 0.5035, 0.9984], ["Ga", 0.6658, 0.8344, 0.0001], ["Ga", 0.5006, 0.0031, 0.0011], ["Ga", 0.6685, 0.3377, 0.0014], ["Ga", 0.8333, 0.6705, 0.9992], ["Ga", 0.8345, 0.1703, 0.0006], ["N", 0.1684, 0.6693, 0.0137], ["N", 0.3322, 0.9997, 0.0145], ["N", 0.166, 0.1697, 0.0141], ["N", 0.3339, 0.5014, 0.0139], ["N", 0.4995, 0.8345, 0.0139], ["N", 0.5003, 0.3372, 0.0138], ["N", 0.667, 0.6688, 0.0139], ["N", 0.8333, 0.0022, 0.0139], ["N", 0.6686, 0.1709, 0.015], ["N", 0.8353, 0.5057, 0.0141], ["N", 0.9995, 0.8353, 0.014], ["N", 1.0, 0.337, 0.0145], ["Ga", 0.1673, 0.6673, 0.0572], ["Ga", 0.3329, 0.9994, 0.0576], ["Ga", 0.1664, 0.1673, 0.0575], ["Ga", 0.3336, 0.5001, 0.0571], ["Ga", 0.4997, 0.8331, 0.0574], ["Ga", 0.5, 0.3344, 0.0574], ["Ga", 0.6667, 0.6667, 0.0572], ["Ga", 0.8333, 0.0002, 0.0574], ["Ga", 0.6672, 0.1672, 0.0579], ["Ga", 0.834, 0.5013, 0.0576], ["Ga", 0.9998, 0.8334, 0.0573], ["Ga", 0.0002, 0.3339, 0.0576], ["N", 0.0, 0.5, 0.0718], ["N", 0.1667, 0.8333, 0.0718], ["N", 0.0, 0.0, 0.0718], ["N", 0.1667, 0.3333, 0.0718], ["N", 0.3333, 0.6667, 0.0718], ["N", 0.3333, 0.1667, 0.0718], ["N", 0.5, 0.5, 0.0718], ["N", 0.6667, 0.8333, 0.0718], ["N", 0.5, 0.0, 0.0718], ["N", 0.6667, 0.3333, 0.0718], ["N", 0.8333, 0.6667, 0.0718], ["N", 0.8333, 0.1667, 0.0718], ["Ga", 0.0, 0.5, 0.1152], ["Ga", 0.1667, 0.8333, 0.1152], ["Ga", 0.0, 0.0, 0.1152], ["Ga", 0.1667, 0.3333, 0.1152], ["Ga", 0.3333, 0.6667, 0.1152], ["Ga", 0.3333, 0.1667, 0.1152], ["Ga", 0.5, 0.5, 0.1152], ["Ga", 0.6667, 0.8333, 0.1152], ["Ga", 0.5, 0.0, 0.1152], ["Ga", 0.6667, 0.3333, 0.1152], ["Ga", 0.8333, 0.6667, 0.1152], ["Ga", 0.8333, 0.1667, 0.1152], ["N", 0.1667, 0.6667, 0.1294], ["N", 0.3333, 1.0, 0.1294], ["N", 0.1667, 0.1667, 0.1294], ["N", 0.3333, 0.5, 0.1294], ["N", 0.5, 0.8333, 0.1294], ["N", 0.5, 0.3333, 0.1294], ["N", 0.6667, 0.6667, 0.1294], ["N", 0.8333, 1.0, 0.1294], ["N", 0.6667, 0.1667, 0.1294], ["N", 0.8333, 0.5, 0.1294], ["N", 0.0, 0.8333, 0.1294], ["N", 1.0, 0.3333, 0.1294], ["Ga", 0.1667, 0.6667, 0.1728], ["Ga", 0.3333, 1.0, 0.1728], ["Ga", 0.1667, 0.1667, 0.1728], ["Ga", 0.3333, 0.5, 0.1728], ["Ga", 0.5, 0.8333, 0.1728], ["Ga", 0.5, 0.3333, 0.1728], ["Ga", 0.6667, 0.6667, 0.1728], ["Ga", 0.8333, 1.0, 0.1728], ["Ga", 0.6667, 0.1667, 0.1728], ["Ga", 0.8333, 0.5, 0.1728], ["Ga", 0.0, 0.8333, 0.1728], ["Ga", 1.0, 0.3333, 0.1728], ["N", 0.0, 0.5, 0.187], ["N", 0.1667, 0.8333, 0.187], ["N", 0.0, 0.0, 0.187], ["N", 0.1667, 0.3333, 0.187], ["N", 0.3333, 0.6667, 0.187], ["N", 0.3333, 0.1667, 0.187], ["N", 0.5, 0.5, 0.187], ["N", 0.6667, 0.8333, 0.187], ["N", 0.5, 0.0, 0.187], ["N", 0.6667, 0.3333, 0.187], ["N", 0.8333, 0.6667, 0.187], ["N", 0.8333, 0.1667, 0.187], ["Ga", 0.0, 0.5, 0.2304], ["Ga", 0.1667, 0.8333, 0.2304], ["Ga", 0.0, 0.0, 0.2304], ["Ga", 0.1667, 0.3333, 0.2304], ["Ga", 0.3333, 0.6667, 0.2304], ["Ga", 0.3333, 0.1667, 0.2304], ["Ga", 0.5, 0.5, 0.2304], ["Ga", 0.6667, 0.8333, 0.2304], ["Ga", 0.5, 0.0, 0.2304], ["Ga", 0.6667, 0.3333, 0.2304], ["Ga", 0.8333, 0.6667, 0.2304], ["Ga", 0.8333, 0.1667, 0.2304], ["N", 0.1667, 0.6667, 0.2446], ["N", 0.3333, 1.0, 0.2446], ["N", 0.1667, 0.1667, 0.2446], ["N", 0.3333, 0.5, 0.2446], ["N", 0.5, 0.8333, 0.2446], ["N", 0.5, 0.3333, 0.2446], ["N", 0.6667, 0.6667, 0.2446], ["N", 0.8333, 1.0, 0.2446], ["N", 0.6667, 0.1667, 0.2446], ["N", 0.8333, 0.5, 0.2446], ["N", 0.0, 0.8333, 0.2446], ["N", 1.0, 0.3333, 0.2446], ["H", 0.3333, 1.0, 0.2673], ["H", 0.1667, 0.1667, 0.2673], ["H", 0.3333, 0.5, 0.2673], ["H", 0.5, 0.8333, 0.2673], ["H", 0.6667, 0.6667, 0.2673], ["H", 0.6667, 0.1667, 0.2673], ["H", 0.8333, 0.5, 0.2673], ["H", 0.0, 0.8333, 0.2673], ["H", 1.0, 0.3333, 0.2673], ["O", 0.9942, 0.1632, 0.7088], ["Sc", 0.4993, 0.3295, 0.6908], ["O", 0.524, 0.8453, 0.9067], ["O", 0.1256, 0.641, 0.9058], ["O", 0.1028, 0.0647, 0.8187], ["O", 0.5294, 0.2811, 0.8526], ["O", 0.2869, 0.3324, 0.8564], ["O", 0.1728, 0.8276, 0.6627], ["O", 0.0239, 0.675, 0.7104], ["O", 0.6668, 0.327, 0.6644], ["O", 0.3173, 0.9629, 0.7452], ["O", 0.6648, 0.6892, 0.9075], ["O", 0.0153, 0.2298, 0.8511], ["Sc", 0.5011, 0.1771, 0.9389], ["Ti", 0.3412, 0.9873, 0.6999], ["Sc", 0.1335, 0.6703, 0.8621], ["O", 0.8981, 0.6377, 0.7624], ["O", 0.5059, 0.0262, 0.6654], ["Sc", 0.6067, 0.6474, 0.8037], ["O", 0.1307, 0.3468, 0.7918], ["O", 0.1456, 0.3387, 0.9591], ["Sc", 0.1674, 0.5115, 0.9338], ["O", 0.0064, 0.3221, 0.9071], ["O", 0.5257, 0.0278, 0.9608], ["Sc", 0.5474, 0.343, 0.8103], ["Sc", 0.9374, 0.7046, 0.811], ["Sc", 0.6569, 0.6626, 0.689], ["Ti", 0.8292, 0.4627, 0.7775], ["O", 0.6889, 0.8295, 0.6625], ["O", 0.8193, 0.491, 0.9104], ["O", 0.8312, 0.8045, 0.801], ["Sc", 0.3562, 0.2211, 0.8809], ["Sc", 0.2569, 0.9957, 0.8165], ["O", 0.1419, 0.4963, 0.8492], ["Sc", 0.9925, 0.3203, 0.687], ["O", 0.5107, 0.1566, 0.7131], ["O", 0.1722, 0.987, 0.7069], ["Sc", 0.8292, 0.9917, 0.6884], ["O", 0.8788, 0.0097, 0.7641], ["Sc", 0.0053, 0.8266, 0.6861], ["O", 0.8284, 0.0134, 0.9115], ["Sc", 0.6577, 0.5105, 0.9321], ["O", 0.8374, 0.175, 0.9589], ["Sc", 0.4794, 0.6583, 0.9299], ["O", 0.6365, 0.0092, 0.8603], ["O", 0.8356, 0.8255, 0.7108], ["Sc", 0.0469, 0.9552, 0.8686], ["Sc", 0.333, 0.4947, 0.6888], ["O", 0.1439, 0.8289, 0.9586], ["Sc", 0.1527, 0.7728, 0.7515], ["O", 0.1277, 0.8268, 0.7918], ["Sc", 0.2502, 0.2811, 0.8108], ["Ti", 0.6623, 0.1523, 0.6898], ["O", 0.6084, 0.7342, 0.7645], ["Sc", 0.9681, 0.3435, 0.8205], ["O", 0.997, 0.5077, 0.9585], ["O", 0.6516, 0.3, 0.7762], ["O", 0.0235, 0.7706, 0.8512], ["O", 0.6664, 0.8397, 0.9585], ["Sc", 0.9098, 0.0119, 0.8114], ["O", 0.0002, 0.8471, 0.9102], ["O", 0.3589, 0.1839, 0.7929], ["O", 0.8365, 0.6592, 0.6635], ["Sc", 0.8307, 0.4952, 0.691], ["Sc", 0.6627, 0.0016, 0.9365], ["O", 0.4541, 0.0258, 0.8095], ["Sc", 0.1683, 0.1627, 0.6904], ["O", 0.4989, 0.4951, 0.6634], ["O", 0.0025, 0.0052, 0.9586], ["O", 0.4893, 0.6607, 0.7106], ["O", 0.8174, 0.1541, 0.6627], ["O", 0.3386, 0.8221, 0.7069], ["Sc", 0.84, 0.1556, 0.8749], ["O", 0.3016, 0.5085, 0.9041], ["O", 0.5868, 0.9868, 0.7664], ["Sc", 0.1744, 0.6608, 0.6845], ["O", 0.3313, 0.1522, 0.9608], ["Sc", 0.8109, 0.8109, 0.7558], ["O", 0.8049, 0.1277, 0.8059], ["O", 0.362, 0.0441, 0.9096], ["O", 0.7226, 0.5333, 0.8079], ["O", 0.3325, 0.6518, 0.9583], ["Sc", 0.9993, 0.6757, 0.9309], ["Sc", 0.6921, 0.3392, 0.8788], ["Sc", 0.8324, 0.8422, 0.9328], ["O", 0.8255, 0.3117, 0.8553], ["O", 0.9939, 0.4929, 0.6632], ["O", 0.6813, 0.1835, 0.9094], ["Sc", 0.1813, 0.0016, 0.9344], ["O", 0.9244, 0.3647, 0.7644], ["Sc", 0.7956, 0.1271, 0.7573], ["O", 0.8594, 0.9459, 0.8565], ["Sc", 0.0232, 0.1746, 0.9334], ["O", 0.5863, 0.782, 0.8304], ["O", 0.5157, 0.5258, 0.9576], ["Sc", 0.1355, 0.4601, 0.7566], ["Sc", 0.4453, 0.9509, 0.882], ["O", 0.1607, 0.3206, 0.663], ["O", 0.0005, 0.9955, 0.6634], ["O", 0.5293, 0.3354, 0.9093], ["Sc", 0.662, 0.8375, 0.8715], ["O", 0.1551, 0.4793, 0.7112], ["O", 0.8176, 0.3128, 0.7077], ["Sc", 0.4702, 0.7853, 0.7399], ["O", 0.4468, 0.452, 0.8059], ["O", 0.2618, 0.6676, 0.7589], ["Sc", 0.4793, 0.1035, 0.767], ["O", 0.6675, 0.4991, 0.709], ["Ti", 0.1687, 0.3833, 0.8734], ["Sc", 0.5936, 0.9688, 0.8143], ["O", 0.691, 0.0304, 0.7133], ["O", 0.332, 0.3279, 0.7095], ["O", 0.829, 0.6745, 0.9571], ["O", 0.2533, 0.0423, 0.8592], ["O", 0.6769, 0.3483, 0.9599], ["O", 0.3376, 0.1646, 0.6651], ["O", 0.151, 0.1365, 0.905], ["Sc", 0.8383, 0.3409, 0.9362], ["O", 0.3187, 0.8193, 0.8551], ["O", 0.9503, 0.5181, 0.8102], ["O", 0.3058, 0.6256, 0.6606]]}, "definitions": "The barrier for holes is the channel's valence edge less the insulator's, and that for electrons is the insulator's conduction edge less the channel's. By our own rule, the glass's valence edge passes over one filled level for every 20 anions, which in oxides usually puts it 0.2 to 0.7 eV under the highest, and with nitrogen can put it further. Its conduction edge passes over up to as many empty levels that are spread over fewer than ten atoms.", "run_times": ["r²SCAN and HSE06 on the channel's crystal (4 atoms): 11 s on 16 vCPUs (Intel Xeon).", "melt, quench and vibrations of the glass with PET-MAD, 6 runs (107 atoms): 843 to 2,579 s each on 4 vCPUs (AMD EPYC, Intel Xeon).", "r²SCAN relaxation of the glass in the DFT code, 6 runs (107 atoms): 112 to 382 s each on 16 vCPUs (AMD EPYC, Intel Xeon).", "levels of the glass in the DFT code, once with HSE06 and twice with dielectric-dependent PBE0, 6 runs (107 atoms): 259 to 452 s each on 16 vCPUs (AMD EPYC, Intel Xeon).", "melt and quench of the insulator on the channel with PET-MAD, 10 runs (289 atoms): 601 to 1,512 s each on 16 vCPUs (AMD EPYC, Intel Xeon).", "r²SCAN relaxation of the stack in the DFT code, 10 runs (379 atoms): 376 to 1,057 s each on 16 vCPUs (AMD EPYC, Intel Xeon)."]}